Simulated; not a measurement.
{"formula": "MnCr2S4", "space_group": "Fd-3m", "property": "sound speeds, the Debye temperature, and rough estimates of the thermal conductivity", "method": {"name": "Christoffel's equation for sound, starting from the crystal as relaxed in rev-vdW-DF2", "program": "VASP 6.6.1", "run_in": "rev-vdW-DF2", "by_quantity": ["Debye temperature, longitudinal speed of sound, transverse speed of sound: rev-vdW-DF2, from the elastic constants"], "in_general": "The elastic constants, from strained cells in the ground state's own method, give the speeds and the Debye temperature. Cahill's model gives the conductivity of a glass, and Slack's formula a rough one for the crystal, with no scattering calculated and the anharmonicity guessed from Poisson's ratio. In our test on 51 measured crystals, with r²SCAN's elastic constants, Slack's was typically off by a factor of 2.6, either way. The ground state's own program gives the stresses. Our own scripts fit the elastic constants to them, and apply the published formulas."}, "values": {"longitudinal_sound_speed_of_a_polycrystal_in_km/s": 5.76, "shear_sound_speed_of_a_polycrystal_in_km/s": 2.98, "Debye_mean_of_the_sound_speeds_in_km/s": 3.33, "highest_sound_speed_in_any_direction_in_km/s": 5.97, "lowest_sound_speed_in_any_direction_in_km/s": 2.6, "acoustic_impedance_of_a_polycrystal_in_MRayl": 22.1, "Debye_temperature_from_the_elastic_constants_in_K": 380, "least_lattice_thermal_conductivity_at_300_K_by_Cahill's_model_in_W/(m_K)": 0.85, "lattice_thermal_conductivity_at_300_K_by_Slack's_formula_in_W/(m_K)": 2.9}, "structure": {"origin_choice": 2, "cell": {"a": 9.977}, "sites": [["Mn", "8a", 0.125, 0.125, 0.125], ["Cr", "16d", 0.5, 0.5, 0.5], ["S", "32e", 0.2608, 0.2608, 0.2608]], "relaxed_in": "rev-vdW-DF2", "starting_structure": "a measured one from the Crystallography Open Database"}, "notes_on_the_results": {"notes": ["Sound, from the elastic constants by VASP's rev-vdW-DF2: in a polycrystal 5.76 km/s lengthwise and 2.98 in shear, from a bulk modulus of 81.9 GPa, a shear modulus of 34.2 GPa and a density of 3.84 g/cm³. Its acoustic impedance is 22.1 MRayl.", "The three waves' speeds in km/s are 5.51, 3.27 and 3.27 along a. Over all directions they range from 2.60 to 5.97.", "Debye temperature: 380 K, from a mean speed of 3.33 km/s, which is over the single crystal's directions and weights the slowest waves most.", "Cahill's model gives 0.85 W/(m K) at 300 K for the conductivity that its lattice would have as a glass, which is roughly the least that it could have.", "Slack's formula gives 2.9 W/(m K) at 300 K, for 14 atoms in the primitive cell and a Grüneisen parameter of 1.88, which is only guessed from Poisson's ratio, 0.32. No scattering of phonons was calculated."]}, "run_times": {"this_calculation": ["The learned potential PET-OMat, finite-difference Hessian to precondition DFT's relaxation, 3 runs (14 atoms): 9 to 10 s each on 4 vCPUs (Intel Xeon), summing to 28 s.", "VASP, rev-vdW-DF2 relaxation in a fixed cell for the elastic constants, 3 runs (14 atoms, 8×8×8 k-mesh, spin-polarised): from 7.1 min (2 steps) to 44 min (4 steps) on 16 vCPUs, summing to 81 min.", "Together these used 22 vCPU-hours."]}}